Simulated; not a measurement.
{"formula": "In4AsP3", "space_group": "P-43m", "property": "Seebeck coefficient against doping and temperature", "of": {"carriers": "electrons"}, "method": {"name": "Boltzmann equation at a constant relaxation time, on HSE06's bands with spin–orbit coupling, as our own script fitted them to its levels and r²SCAN's", "program": "The DFT code and BoltzTraP2 26.3.1", "known_error": "In our tests on 16 doped crystals with gaps under 1 eV in r²SCAN, it missed 66 measured coefficients by 20 μV/K in the median, and nine in ten by under 70."}, "notes": ["BoltzTraP2 interpolated the bands from 118 k-points that symmetry leaves distinct, and misses further points near the edges by about 1 meV.", "Each mass is that of one parabolic band with as many electrons and the same conductivity or Seebeck coefficient.", "While one sign of carrier conducts, the coefficient depends on how the relaxation time changes with energy, and not on its length. The second set of values has scattering in proportion to the density of states, which in doped crystals missed measurements by more, nearly always falling short, and sometimes had the wrong sign.", "The highest power factor is sought among the dopings of 10¹⁷ to 10²¹ per cm³ that give the coefficient the carriers' own sign, and leave the Fermi level within 0.5 eV of the gap.", "Doping only moves the Fermi level in the static crystal's bands, which is crude at 10²¹ per cm³. Phonon drag and polarons are left out, and whether the crystal can be so doped or so heated isn't calculated."], "caution": "Some of these results are doubtful; see the notes after them.", "values": {"net_doping_per_cm3": [1e+18, 1e+19, 1e+20, 1e+21], "seebeck_coefficient_microvolt_per_K": {"300 K": [-170, -53, null, null], "600 K": [-257, -101, null, null], "900 K": [-315, -144, null, null]}, "seebeck_coefficient_with_scattering_by_density_of_states_microvolt_per_K": {"300 K": [-122, -21, null, null], "600 K": [-197, -50, null, null], "900 K": [-248, -80, null, null]}, "conductivity_over_relaxation_time_1e18_per_ohm_m_s": {"300 K": [0.35, 2.8, null, null], "600 K": [0.31, 2.6, null, null], "900 K": [0.28, 2.5, null, null]}, "undoped_seebeck_coefficient_microvolt_per_K": {"600 K": -660, "900 K": -408}, "undoped_seebeck_coefficient_with_scattering_by_density_of_states_microvolt_per_K": {"600 K": -901, "900 K": -590}, "undoped_conductivity_over_relaxation_time_1e18_per_ohm_m_s": {"600 K": 8.6e-05, "900 K": 0.0056}, "undoped_carriers_of_each_sign_per_cm3": {"600 K": 230000000000000.0, "900 K": 1.7e+16}, "fermi_level_above_the_conduction_band_bottom_eV": {"300 K": [0.03, 0.2, null, null], "600 K": [-0.01, 0.18, null, null], "900 K": [-0.08, 0.15, null, null]}, "conductivity_mass_in_electron_masses": {"300 K": [0.081, 0.1, null, null], "600 K": [0.09, 0.11, null, null], "900 K": [0.1, 0.11, null, null]}, "seebeck_mass_in_electron_masses": {"300 K": [0.074, 0.083, null, null], "600 K": [0.078, 0.085, null, null], "900 K": [0.082, 0.089, null, null]}, "highest_power_factor_over_relaxation_time_1e10_W_per_m_K2_s": {"300 K": 1.0, "600 K": 2.8, "900 K": 5.1}, "doping_at_that_power_factor_per_cm3": {"300 K": 2e+18, "600 K": 5e+18, "900 K": 1e+19}, "seebeck_coefficient_at_that_power_factor_microvolt_per_K": {"300 K": -136, "600 K": -135, "900 K": -134}, "gap_of_these_bands_eV": 1.1}, "structure": {"cell": {"a": 5.934}, "sites": [["In", "4e", 0.2539, 0.2539, 0.2539], ["As", "1a", 0, 0, 0], ["P", "3c", 0, 0.5, 0.5]], "relaxed_in": "r²SCAN+rVV10", "starting_structure": "an ordered model of a disordered alloy, made by putting other elements into a structure from the Materials Project or the Crystallography Open Database and relaxing it with the learned potential PET-OMat"}, "ground_state": {"method": "r²SCAN+rVV10", "program": "dft", "energy_above_hull_meV_per_atom": 4, "magnetic_order": "none"}, "notes_on_the_results": {"notes": ["The bands are r²SCAN's, corrected by a fit to HSE06's own levels at 38 k-points. Near the edges the fit misses a point that is left out of it by about 2 meV, on average.", "The bands have a gap of 1.10 eV, against a gap of 0.79 eV in r²SCAN with spin–orbit coupling.", "Within 0.3 eV of their bottom, the conduction bands have minima at Γ (one valley).", "The undoped values hang on the gap, and the coefficient above all on the assumption that electrons and holes have the same relaxation time. At 600 and 900 K they hold only for a perfect crystal, since a real one's defects can outnumber so few carriers. At 600 K the coefficient can be tens of μV/K off, since the sums count no state over 18 kT from the Fermi level. At 300 K the gap is too wide for the sums to give them.", "A null Seebeck coefficient at one doping is where the Fermi level would lie over 0.5 eV beyond the gap, which wasn't calculated.", "The remaining notes are on the crystal's structure and ground state.", "At its size, the gap in r²SCAN+rVV10 is typically 20 to 40% too narrow, by our tests, and can be under half the real one."]}, "run_times": {"this_property": ["r²SCAN single point, 2 runs (8 atoms): 5 s (54 k-points) and 9 s (256 k-points) on 4 vCPUs (AMD EPYC).", "r²SCAN single point with band energies, 2 runs (8 atoms, 108 k-points): 7 s (bands at 3 k-points) and 14 s (bands at 51 k-points) on 4 vCPUs (AMD EPYC).", "r²SCAN+SOC single point with band energies, 3 runs (8 atoms, 5×5×5 k-mesh): from 12 s (bands at 19 k-points) to 21 s (bands at 60 k-points) on 16 vCPUs (AMD EPYC), summing to 52 s.", "r²SCAN+SOC single point with band energies, 2 runs (8 atoms, 5×5×5 k-mesh): 19 s (bands at 8 k-points) and 21 s (bands at 4 k-points) on 4 vCPUs (AMD EPYC).", "Gaussian-process model of a hybrid's correction to the bands, 3 runs: 1 to 2 s each on 4 vCPUs, summing to 5 s.", "HSE06+SOC single point with band energies, 2 runs (8 atoms, 3×3×3 k-mesh, light settings): 2.7 min (bands at 15 k-points) and 3.2 min (bands at 19 k-points) on 16 vCPUs (AMD EPYC).", "BoltzTraP2, band interpolation and Boltzmann transport (8 atoms, 18 bands, 118 irreducible k-points): 13 s on 4 vCPUs (AMD EPYC).", "BoltzTraP2, band interpolation and search for valleys (8 atoms, 18 bands, 118 irreducible k-points): 9 s on 4 vCPUs (AMD EPYC).", "Together these used 1.9 vCPU-hours."]}}